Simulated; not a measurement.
{"formula": "ScHfRhPt", "space_group": "F-43m", "property": "Bader charges", "method": {"name": "r²SCAN, with Bader's analysis of the density", "program": "our DFT code", "known_error": "In our tests on over 100 crystals, our DFT code's and VASP's mean charges of an element differed by 0.01 e in the median, and by about 0.3 e at most, in perchlorates, where our DFT code's match a calculation with all the electrons."}, "notes": ["A Bader charge is not an oxidation state: in a salt it's usually smaller, and in an alloy it also counts how the atoms share the space.", "Our own script averages the atoms' charges, and gives any maximum of the density on a bond between two like atoms of a non-metal or metalloid to those atoms.", "Electrons between the atoms, as in an electride, count as an atom's unless the density has a maximum there.", "The values leave out spin–orbit coupling."], "structure": {"cell": {"a": 6.538}, "sites": [["Sc", "4a", 0, 0, 0], ["Hf", "4b", 0.5, 0.5, 0.5], ["Rh", "4c", 0.25, 0.25, 0.25], ["Pt", "4d", 0.75, 0.75, 0.75]], "relaxed_in": "r²SCAN", "starting_structure": "a calculated one from the Alexandria database"}, "values": {"mean_charges_e": {"Sc": 1.63, "Hf": 1.73, "Rh": -1.44, "Pt": -1.92}, "mean_basin_volumes_Å3": {"Sc": 10.0, "Hf": 13.3, "Rh": 21.9, "Pt": 24.7}}, "ground_state": {"method": "r²SCAN", "program": "our DFT code", "energy_above_hull_meV_per_atom": 89, "magnetic_order": "none"}, "run_times": {"this_property": ["Our DFT code, r²SCAN single point with Bader charges (4 atoms, 15×15×15 k-mesh): 13 s on 4 vCPUs (AMD EPYC)."]}}